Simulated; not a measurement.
{"formula": "La4MgMo2O12", "space_group": "P-1", "property": "orbital make-up of the electronic states", "method": {"name": "r²SCAN+U (U = 2.7 eV on Mo), with Löwdin's projections of the states", "program": "our DFT code", "known_error": "In our tests on eleven compounds of Cr to Ni, VASP's U, which acts on other orbitals than our DFT code's, gave the d states 1 to 9 points more of the valence edge, in one made the lowest empty state another band's, and moved the d states' centre up by up to 0.4 eV and the anion's p down by up to 0.6 in the five where those were compared, while another choice of orbitals often changes a share by 10 to 60% of itself."}, "notes": ["Our DFT code projects the states on free atoms' orbitals, made orthogonal by Löwdin's method, and our own script averages over energy, so counts and shares are approximate.", "A shell's centre is the mean energy of the middle 80% of its filled states, over all its element's atoms, and its marks are the means around their 10% and 90% points. Its count includes its share of the bonds, so a formally empty shell has one too.", "What a shell has below the lowest energy that is counted, as in the 2s bands of N, O and F, is left out, so its count can be short.", "Energies are from the valence-band top, and states are counted down to −12 eV. A shell may have gaps between its marks, so its centre is a mean and needn't be a level. Weight in a distant band can pull a mark far out, and the centre too.", "The U lowers the filled states of the shell that it acts on and raises the empty ones, so these figures depend on its size.", "The shares of the highest filled and the lowest empty state are means over any states that are degenerate with them. Those within 0.3 eV can differ, since a flatter band nearby can outweigh that state.", "The rest of the states lies in shells that aren't named, such as most elements' outer s, or in no orbital, as between the atoms. Most metals' empty p shells aren't projected on, so their neighbours' counts and shares take in part of that weight.", "The d shell of La is wide enough to take in part of the neighbours' states, so its weight in the filled states can be too high.", "The f shell of La is empty in the free atom, so its count is mixed in from other states, and its weight in the filled states depends much on the projection.", "r²SCAN puts the empty f levels of La too low, so their share of the lowest empty states can be too high.", "The remaining notes are on the crystal's structure and ground state.", "The gap in r²SCAN+U may be too narrow, but a U on Mo or W can also open a gap in a crystal that is really a metal.", "r²SCAN+U can choose the wrong magnetic order, or give one to a crystal that really has none.", "A U can give moments to a compound with one d electron that really has none, as it does the metal SrVO₃, and VO₂, whose ions really pair."], "caution": "The crystal's structure or ground state is in some doubt; see the notes after the results.", "structure": {"cell": {"a": 5.608, "b": 5.841, "c": 7.922, "alpha": 91.18, "beta": 91.96, "gamma": 90.88}, "sites": [["La", "2i", 0.0351, 0.5611, 0.2553], ["La", "2i", 0.4932, 0.0668, 0.263], ["Mg", "1a", 0, 0, 0], ["Mo", "1b", 0, 0, 0.5], ["Mo", "1e", 0.5, 0.5, 0], ["O", "2i", 0.0932, 0.0316, 0.7499], ["O", "2i", 0.1627, 0.277, 0.455], ["O", "2i", 0.215, 0.297, 0.0561], ["O", "2i", 0.294, 0.8288, 0.4511], ["O", "2i", 0.3021, 0.7843, 0.0582], ["O", "2i", 0.3904, 0.5226, 0.7755]], "relaxed_in": "r²SCAN+U (U = 2.7 eV on Mo)", "starting_structure": "a calculated one from the Materials Project"}, "values": {"filled_shells": {"La 5d": {"electrons_per_atom": 1.1, "centre_eV": -3.9, "lower_mark_eV": -5.5, "upper_mark_eV": -2.3}, "La 4f": {"electrons_per_atom": 0.2, "centre_eV": -2.9, "lower_mark_eV": -4.8, "upper_mark_eV": -1.7}, "Mo 4d": {"electrons_per_atom": 3.5, "centre_eV": -4.74, "lower_mark_eV": -5.8, "upper_mark_eV": -0.9}, "O 2p": {"electrons_per_atom": 4.8, "centre_eV": -3.32, "lower_mark_eV": -5.3, "upper_mark_eV": -1.9}}, "shares_within_0.3_eV_of_the_valence_band_top_percent": {"O 2p": 45, "Mo 4d": 45, "La 5d": 4, "La 4f": 2, "the rest": 3}, "shares_within_0.3_eV_of_the_conduction_band_bottom_percent": {"Mo 4d": 60, "O 2p": 25, "La 5d": 7, "La 4f": 4, "the rest": 4}, "shares_of_the_highest_filled_state_percent": {"O 2p": 46, "Mo 4d": 45, "La 5d": 4, "La 4f": 2, "the rest": 3}, "shares_of_the_lowest_empty_state_percent": {"Mo 4d": 61, "O 2p": 22, "La 5d": 9, "La 4f": 4, "the rest": 4}}, "ground_state": {"method": "r²SCAN+U", "program": "our DFT code", "energy_above_hull_meV_per_atom": 46, "magnetic_order": "antiferromagnetic"}, "notes_on_the_results": {"notes": ["The remaining notes are on the crystal's structure and ground state.", "The electrons with a U may settle in several states, and this is the lowest that a search found in this cell."]}, "run_times": {"this_property": ["Our DFT code, r²SCAN+U single point with density of states (38 atoms, 36 k-points, 7×7×7 k-mesh for the density of states, spin-polarised): 3.5 min on 16 vCPUs (AMD EPYC)."]}}